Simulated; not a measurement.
{"formula": "ZrCoAs", "space_group": "Pnma", "property": "orbital make-up of the electronic states", "method": {"name": "r²SCAN, with Löwdin's projections of the states", "program": "our DFT code", "known_error": "In our tests on 61 crystals, our DFT code and VASP agreed within 0.05 eV on a centre and 1 point on a share nine times in ten, but another choice of orbitals often changes a share by 10 to 60% of itself, and typically moves a centre by 0.1 eV, or by 0.3 for an early metal's d and 0.7 for a metal's p."}, "notes": ["Our DFT code projects the states on free atoms' orbitals, made orthogonal by Löwdin's method, and our own script averages over energy, so counts and shares are approximate.", "A shell's centre is the mean energy of the middle 80% of its filled states, over all its element's atoms, and its marks are the means around their 10% and 90% points. Its count includes its share of the bonds, so a formally empty shell has one too.", "Energies are from the Fermi level, and states are counted down to −12 eV, or −17 for Zr 4d, As 4s and As 4p. A shell may have gaps between its marks, so its centre is a mean and needn't be a level. Weight in a distant band can pull a mark far out, and the centre too.", "Densities of states are of both spins, and are converged to about 5%, except beside narrow peaks and in dips. Those at the Fermi level are averaged over about 0.1 eV, so beside a steep edge they take in its tail.", "The rest of the states lies in shells that aren't named, such as most elements' outer s, or in no orbital, as between the atoms. Most metals' empty p shells aren't projected on, so their neighbours' counts and shares take in part of that weight.", "The remaining notes are on the crystal's structure and ground state.", "r²SCAN puts the magnetic metals Cr, Fe and Co too low in energy beside many of their compounds, so one that has been made can seem unstable, most of all where that element is among its competing phases."], "caution": "The crystal's structure or ground state is in some doubt; see the notes after the results.", "values": {"filled_shells": {"Zr 4d": {"electrons_per_atom": 3.3, "centre_eV": -2.97, "lower_mark_eV": -7.8, "upper_mark_eV": -0.7}, "Co 3d": {"electrons_per_atom": 8.0, "centre_eV": -1.92, "lower_mark_eV": -4.0, "upper_mark_eV": -0.8}, "As 4s": {"electrons_per_atom": 1.5, "centre_eV": -12.64, "lower_mark_eV": -13.3, "upper_mark_eV": -10.6}, "As 4p": {"electrons_per_atom": 3.7, "centre_eV": -4.96, "lower_mark_eV": -6.7, "upper_mark_eV": -2.8}}, "states_at_the_fermi_level_per_eV_per_atom": 0.19, "mean_states_per_eV_per_atom_in_ranges_from_the_fermi_level": {"−1.5 to 0 eV": 0.89, "−0.3 to 0 eV": 0.26, "0 to 0.3 eV": 0.42, "0 to 1.5 eV": 0.55}, "shares_at_the_fermi_level_percent": {"Co 3d": 58, "Zr 4d": 33, "As 4p": 6, "the rest": 3}, "states_at_the_fermi_level_per_eV_per_atom_of_its_element": {"Zr 4d": 0.19, "Co 3d": 0.33, "As 4s": 0.002, "As 4p": 0.033}}, "structure": {"cell": {"a": 6.517, "b": 3.842, "c": 7.223}, "sites": [["Zr", "4c", 0.0158, 0.25, 0.1891], ["Co", "4c", 0.137, 0.25, 0.5628], ["As", "4c", 0.271, 0.25, 0.888]], "relaxed_in": "r²SCAN", "starting_structure": "a calculated one from the Materials Cloud three-dimensional crystals database, as copied in the data set Massive Atomic Diversity"}, "ground_state": {"method": "r²SCAN", "program": "our DFT code", "energy_above_hull_meV_per_atom": 35, "magnetic_order": "antiferromagnetic", "kind_of_order_is_decided_in_this_method": false}, "notes_on_the_results": {"notes": ["Within 1.5 eV of the Fermi level the density of states, per eV and atom and averaged over about 0.1 eV, is highest (1.78) at −1.40 eV. It stays above half of that from −2.93 to −0.98 eV. Within 1.5 eV of the Fermi level it is lowest (0.18) at −0.05 eV.", "The remaining notes are on the crystal's structure and ground state.", "The crystal lies 35 meV per atom above another structure of this formula, one built by analogy with a form of ZrIrAs, in space group F-43m.", "The magnetic order is undecided, since the lowest states are too close to rank with confidence. DFT often gives a metal weak moments that the real one lacks, so this one's may not be real.", "The ground state's bands, in r²SCAN, touch or overlap only slightly, and that functional can close a real gap."]}, "run_times": {"this_property": ["Our DFT code, r²SCAN single point with density of states (12 atoms, 270 k-points, 1,530-point k-mesh for the density of states, spin-polarised): 2.0 min on 16 vCPUs (AMD EPYC)."]}}